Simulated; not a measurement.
{"formula": "Sc5NS4", "space_group": "I4/mmm", "property": "orbital make-up of the electronic states", "method": {"name": "r²SCAN, with Löwdin's projections of the states", "program": "our DFT code", "known_error": "In our tests on 61 crystals, our DFT code and VASP agreed within 0.05 eV on a centre and 1 point on a share nine times in ten, but another choice of orbitals often changes a share by 10 to 60% of itself, and typically moves a centre by 0.1 eV, or by 0.3 for an early metal's d and 0.7 for a metal's p."}, "notes": ["Our DFT code projects the states on free atoms' orbitals, made orthogonal by Löwdin's method, and our own script averages over energy, so counts and shares are approximate.", "A shell's centre is the mean energy of the middle 80% of its filled states, over all its element's atoms, and its marks are the means around their 10% and 90% points. Its count includes its share of the bonds, so a formally empty shell has one too.", "What a shell has below the lowest energy that is counted, as in the 2s bands of N, O and F, is left out, so its count can be short.", "Energies are from the Fermi level, and states are counted down to −12 eV. A shell may have gaps between its marks, so its centre is a mean and needn't be a level. Weight in a distant band can pull a mark far out, and the centre too.", "Densities of states are of both spins, and are converged to about 5%, except beside narrow peaks and in dips. Those at the Fermi level are averaged over about 0.1 eV, so beside a steep edge they take in its tail.", "The rest of the states lies in shells that aren't named, such as most elements' outer s, or in no orbital, as between the atoms. Most metals' empty p shells aren't projected on, so their neighbours' counts and shares take in part of that weight.", "The d shell of Sc is wide enough to take in part of the neighbours' states, so its weight in the filled states and at the Fermi level can be too high."], "structure": {"cell": {"a": 3.588, "c": 25.798}, "sites": [["Sc", "2a", 0, 0, 0], ["Sc", "4e", 0, 0, 0.2036], ["Sc", "4e", 0, 0, 0.4182], ["N", "2b", 0, 0, 0.5], ["S", "4e", 0, 0, 0.0986], ["S", "4e", 0, 0, 0.3047]], "relaxed_in": "r²SCAN", "starting_structure": "a calculated one from the Alexandria database"}, "values": {"filled_shells": {"Sc 3d": {"electrons_per_atom": 1.8, "centre_eV": -3.33, "lower_mark_eV": -6.4, "upper_mark_eV": -0.3}, "N 2p": {"electrons_per_atom": 4.2, "centre_eV": -4.05, "lower_mark_eV": -5.1, "upper_mark_eV": -3.5}, "S 3p": {"electrons_per_atom": 4.8, "centre_eV": -5.53, "lower_mark_eV": -6.9, "upper_mark_eV": -4.3}}, "states_at_the_fermi_level_per_eV_per_atom": 0.4, "mean_states_per_eV_per_atom_in_ranges_from_the_fermi_level": {"−1.5 to 0 eV": 0.25, "−0.3 to 0 eV": 0.38, "0 to 0.3 eV": 0.47, "0 to 1.5 eV": 0.72}, "shares_at_the_fermi_level_percent": {"Sc 3d": 86, "S 3p": 7, "N 2p": 1, "the rest": 7}, "states_at_the_fermi_level_per_eV_per_atom_of_its_element": {"Sc 3d": 0.68, "N 2p": 0.042, "S 3p": 0.066}}, "ground_state": {"method": "r²SCAN", "program": "our DFT code", "energy_above_hull_meV_per_atom": 93, "magnetic_order": "none"}, "notes_on_the_results": {"notes": ["Within 1.5 eV of the Fermi level the density of states, per eV and atom and averaged over about 0.1 eV, is highest (1.26) at the upper end of that range. Within 1.5 eV of the Fermi level it is lowest (0.086) at the lower end of that range."]}, "run_times": {"this_property": ["Our DFT code, r²SCAN single point with density of states (10 atoms, 10×10×10 k-mesh, 19×19×19 k-mesh for the density of states): 15 s on 16 vCPUs (AMD EPYC)."]}}